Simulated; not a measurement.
{"formula": "Rb2HfF6", "space_group": "P-3m1", "property": "dielectric response", "method": {"name": "r²SCAN perturbation theory, at 0 K", "program": "dft", "known_error": "In our tests against measurements, in r²SCAN, electronic permittivities under 5, in transition metals' compounds, were typically 10% off (4 crystals), and static ones under 20 were 4% off (85, mostly measured at room temperature)."}, "notes": ["The indices and the reflectance, at normal incidence, hold well below the gap and above the vibrations, and the polarisability is by Clausius and Mossotti's relation. A single permittivity is a mean over directions, and the single index and the reflectance follow from the mean electronic permittivity. The principal indices are listed lowest first, and the birefringence is their spread.", "Tensors have x along a and y in the plane of a and b, and a Born tensor is that of the atom at its site's listed position, with a row for each direction of the field.", "The listed frequencies are harmonic, at Γ and transverse, with each degenerate set given once. Stability away from Γ wasn't calculated.", "The values leave out spin–orbit coupling.", "The remaining notes are on the crystal's structure and ground state.", "The gap of a halide in r²SCAN is typically 25 to 35% too narrow, by our tests."], "structure": {"cell": {"a": 6.106, "c": 4.773}, "sites": [["Rb", "2d", "1/3", "2/3", 0.3032], ["Hf", "1a", 0, 0, 0], ["F", "6i", 0.1584, 0.8416, 0.7698]], "relaxed_in": "r²SCAN", "starting_structure": "a measured one from the Crystallography Open Database"}, "values": {"static_permittivity": 7.55, "electronic_permittivity": 2.13, "ionic_permittivity": 5.42, "refractive_index": 1.46, "principal_refractive_indices": [1.449, 1.466, 1.466], "birefringence": 0.017, "reflectance_below_the_gap": 0.035, "electronic_polarisability_Å3_per_formula_unit": 10.1, "static_permittivity_tensor": [[7.56, 0, 0], [0, 7.56, 0], [0, 0, 7.55]], "electronic_permittivity_tensor": [[2.15, 0, 0], [0, 2.15, 0], [0, 0, 2.1]], "born_charges_e": [{"site": "Rb", "mean": 1.27, "tensor": [[1.27, 0, 0], [0, 1.27, 0], [0, 0, 1.26]]}, {"site": "Hf", "mean": 4.28, "tensor": [[4.37, 0, 0], [0, 4.37, 0], [0, 0, 4.12]]}, {"site": "F", "mean": -1.14, "tensor": [[-1.31, 0.28, 0.42], [0.28, -0.99, -0.24], [0.42, -0.24, -1.11]]}], "infrared_active_frequencies_cm-1": [79, 87, 147, 156, 200, 475, 478], "permittivity_that_each_adds": [0.96, 2.54, 0.0, 0.67, 0.67, 0.18, 0.39], "other_optical_frequencies_cm-1": [47, 73, 76, 86, 154, 238, 255, 484, 589], "highest_polar_longitudinal_frequency_cm-1": 546}, "ground_state": {"method": "r²SCAN", "program": "dft", "energy_above_hull_meV_per_atom": 0, "magnetic_order": "none"}, "notes_on_the_results": {"notes": ["Of the 5.42 that the ions add to the mean permittivity, 2.54 comes from the vibration at 87 cm⁻¹ (kinetic energy 62% Rb, 22% F and 16% Hf), 0.96 from that at 79 cm⁻¹ (63% Rb, 23% Hf and 14% F) and 0.67 from that at 156 cm⁻¹ (74% F and 26% Hf). The polar vibrations' mean frequency, weighted by what each adds and taken over inverse squares, is 100 cm⁻¹.", "The lowest optical vibration's kinetic energy is 100% F, and the highest one's 100% F.", "The structure's symmetry forbids piezoelectricity."]}, "run_times": {"this_property": ["r²SCAN DFPT Γ-point phonons, permittivity and Born charges with their ground state (9 atoms, 80 k-points, further k-points of its own for the field's response): 15 s on 16 vCPUs (AMD EPYC)."]}}